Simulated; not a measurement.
{"formula": "Zr3NiPdAuAl3", "space_group": "P-6", "property": "plasma frequency and Fermi velocity", "method": {"name": "r²SCAN", "program": "The DFT code and BoltzTraP2 26.3.1", "known_error": "In our tests on 28 metals, its plasma frequencies missed the measured ones by 13% in the median and were mostly too high, most of all in the magnets Fe and FeSn, at 1.7 and 2.6 times the measured."}, "notes": ["BoltzTraP2 interpolated the bands from 162 irreducible k-points. The sums over the Fermi surface are at 300 K, without spin–orbit coupling. The plasma frequency is Drude's, unscreened. All electrons are taken to have one mean free path λ, which isn't calculated. Correlations that make electrons heavier are left out."], "values": {"plasma_frequency_eV": 2.57, "rms_fermi_velocity_1e5_m_per_s": 2.91, "resistivity_times_mean_free_path_1e-16_ohm_m2": 23.2, "lowest_plasma_frequency_eV": 1.69, "highest_plasma_frequency_eV": 3.76, "resistivity_times_mean_free_path_along_best_axis_1e-16_ohm_m2": 11.3, "resistivity_times_mean_free_path_along_worst_axis_1e-16_ohm_m2": 49.6}, "structure": {"cell": {"a": 6.764, "c": 3.947}, "sites": [["Zr", "3j", 0.0062, 0.4039, 0], ["Ni", "1a", 0, 0, 0], ["Pd", "1d", "1/3", "2/3", 0.5], ["Au", "1f", "2/3", "1/3", 0.5], ["Al", "3k", 0.2359, 0.2379, 0.5]], "relaxed_in": "r²SCAN", "starting_structure": "a calculated one from the Open Quantum Materials Database"}, "ground_state": {"method": "r²SCAN", "program": "dft", "energy_above_hull_meV_per_atom": 16, "magnetic_order": "none"}, "notes_on_the_results": {"notes": ["The plasma frequency is 1.69 eV in the ab plane and 3.76 along c, with a root mean square of 2.57. On their own k-mesh, these sums have 0.52 states per eV and atom at the Fermi level.", "The resistivity times λ is 49.6 × 10⁻¹⁶ Ω m² in the ab plane and 11.3 along c, with a harmonic mean of 23.2."]}, "run_times": {"this_property": ["r²SCAN single point with band energies (9 atoms, 360 k-points, bands at 63 k-points): 20 s on 4 vCPUs (AMD EPYC).", "r²SCAN single point with band energies, 2 runs (9 atoms, 360 k-points): 11 s (bands at 162 k-points) and 19 s (bands at 320 k-points) on 16 vCPUs (AMD EPYC).", "BoltzTraP2, band interpolation and Boltzmann transport, 2 runs (9 atoms, 6 bands): 3 s (63 irreducible k-points) and 3 s (162 irreducible k-points) on 4 vCPUs (AMD EPYC).", "Together these used 9.7 vCPU-minutes."]}}